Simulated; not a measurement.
{"formula": "La4FeOS6", "space_group": "Cm", "property": "band gap and magnetic moments under pressure", "method": {"name": "r²SCAN, from cells of slightly less and more volume with the shape and atoms relaxed, at 0 K", "program": "dft", "known_error": "In our tests of r²SCAN on nine mostly stiff crystals without moments, the gap's dE/d ln V was on average 1.0 eV from the measured one and its dE/dP 7 meV per GPa, though a soft crystal's error per GPa can be many times that, and those tests say nothing of a magnet's slopes."}, "notes": ["The remaining notes are on the crystal's structure and ground state.", "r²SCAN can choose the wrong magnetic order, or give one to a crystal that really has none."], "caution": "The crystal's structure or ground state is in some doubt; see the notes after the results.", "structure": {"cell": {"a": 16.492, "b": 9.458, "c": 7.016, "beta": 90.97}, "sites": [["La", "2a", 0, 0, 0], ["La", "2a", 0.1359, 0, 0.4695], ["La", "2a", 0.4616, 0, 0.9712], ["La", "2a", 0.6015, 0, 0.508], ["La", "4b", 0.2023, 0.2023, 0.0076], ["La", "4b", 0.3981, 0.2065, 0.5015], ["Fe", "2a", 0.794, 0, 0.2686], ["Fe", "2a", 0.799, 0, 0.9167], ["O", "2a", 0.1337, 0, 0.1265], ["O", "2a", 0.466, 0, 0.6257], ["S", "2a", 0.2701, 0, 0.7287], ["S", "2a", 0.329, 0, 0.2287], ["S", "2a", 0.6667, 0, 0.9134], ["S", "2a", 0.9238, 0, 0.3778], ["S", "4b", 0.0322, 0.298, 0.2272], ["S", "4b", 0.0666, 0.2015, 0.7233], ["S", "4b", 0.2332, 0.3055, 0.3955], ["S", "4b", 0.3675, 0.3001, 0.896]], "relaxed_in": "r²SCAN", "starting_structure": "a guess, made by putting other elements into another crystal's structure, and relaxing or resizing it with learned potentials"}, "values": {"gap_slope_with_pressure_meV_per_GPa": -22.5, "gap_slope_with_log_volume_eV": 1.56, "least_direct_gap_slope_with_log_volume_eV": 1.53, "log_moment_slope_with_log_volume": 0.12, "hydrostatic_bulk_modulus_GPa": 69.3}, "ground_state": {"method": "r²SCAN", "program": "dft", "energy_above_hull_meV_per_atom": 26, "band_gap_eV": 0.49, "magnetic_order": "antiferromagnetic"}, "notes_on_the_results": {"notes": ["With 2% less and more volume (steps of 0.02 in ln V), and the shape and atoms relaxed, in the same magnetic order, the pressure changes by +1.45 and −1.32 GPa, which is a bulk modulus of 69.3 GPa. Each 1% of volume changes a by 0.34%, b by 0.29% and c by 0.37%, and the angles too.", "The r²SCAN gap changes by −30 meV when squeezed and by +32 meV when stretched, so dE/d ln V is 1.56 eV and dE/dP is −22.5 meV per GPa.", "The least direct gap changes by −30 meV when squeezed and by +31 meV when stretched, so its dE/d ln V is 1.53 eV and its dE/dP is −22.0 meV per GPa.", "The integral of the spin density's size, which is 0.34 μB per atom, changes by −0.24% when squeezed and by +0.22% when stretched, so d ln m/d ln V is 0.12.", "The remaining notes are on the crystal's structure and ground state.", "The crystal's relaxation began in space group P3m1 with 24 atoms in the primitive cell, and didn't keep that symmetry.", "Without a U, the gap in r²SCAN of a compound with moments on an open d shell can be several times too narrow."]}, "run_times": {"this_property": ["r²SCAN relaxation in a fixed cell, 9 runs (48 atoms, 45 k-points, spin-polarised): from 1.8 min (3 steps) to 5.3 min (6 steps) on 16 vCPUs (AMD EPYC), summing to 35 min.", "r²SCAN single point with band energies, 3 runs (48 atoms, 45 k-points, spin-polarised): from 2.2 min to 2.7 min (both of those: bands at 23 k-points) on 16 vCPUs, summing to 7.5 min.", "Together these used 11 vCPU-hours."]}}